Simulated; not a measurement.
{"formula": "Rb2MnF5", "space_group": "P4/mmm", "property": "magnetocrystalline anisotropy and orbital moments", "method": {"name": "r²SCAN with spin–orbit coupling, in the projected form, by second variation", "program": "dft", "known_error": "Our tests hardly cover such a crystal, and so don't give its error. r²SCAN has no unique form for spins that can tilt. On 60 random magnets with small cells, in the DFT code but with older PAW data and coarser k-meshes, the spin–orbit part in its multicollinear form, which we trust less, differed from the projected form's by a median of 21%, and had the other sign for 6. In the projected form, second variation came within 10% of self-consistent runs for 56 of the 58 of those that had both."}, "notes": ["Spin–orbit coupling is added to the collinear state by second variation. In r²SCAN the spin moments within atomic spheres are Mn ±3.24 μB. This calculation leaves out the U, so its moments and gap differ from the ground state's. Without spin–orbit coupling, and on a rough k-mesh, the gap is about 1.7 eV.", "None of the insulators with first-row d³ or high-spin d⁵ ions that we set against measurement had a measured anisotropy over 0.3 meV per magnetic atom. Where the calculated one was larger, PBE and r²SCAN have differed by as much as a factor of two or three.", "The anisotropy is for 0 K, and includes the dipolar energy. We haven't tested the orbital moments against measurements.", "The remaining notes are on the crystal's structure and ground state.", "In our tests on five chlorides and bromides, the gap in r²SCAN with a U was up to 1.5 eV too narrow. We have tested no fluoride, whose gap may be several eV too narrow.", "r²SCAN+U can choose the wrong magnetic order, or give one to a crystal that really has none."], "caution": "Some of these results are doubtful; see the notes after them.", "values": {"anisotropy_constant_MJ_per_m3": 0.71, "anisotropy_energy_meV_per_magnetic_atom": 0.67, "easy_axis": "c", "direction_is_clear_of_the_known_error": null, "orbital_moments_μB": {"spins along c": {"Mn": -0.024}, "spins along a": {"Mn": -0.003}}}, "structure": {"cell": {"a": 6.032, "c": 4.155}, "sites": [["Rb", "2e", 0, 0.5, 0.5], ["Mn", "1a", 0, 0, 0], ["F", "1b", 0, 0, 0.5], ["F", "4j", 0.2187, 0.2187, 0]], "relaxed_in": "r²SCAN+U (U = 1.7 eV on Mn)", "starting_structure": "a calculated one from the Materials Project"}, "ground_state": {"method": "r²SCAN+U", "program": "dft", "energy_above_hull_meV_per_atom": 0, "magnetic_order": "antiferromagnetic"}, "notes_on_the_results": {"notes": ["In the calculated order, spins are opposed in all of the Mn–Mn pairs at 4.16 Å. The real crystal's pattern can be another.", "These values may be far off, even in sign, since it is an insulator whose Mn has 4 of one spin's d orbitals, and none of the other's, over 80% full.", "The easy axis comes out as c. Spins at right angles to it, along a, cost 0.67 meV per magnetic atom more, so K = 0.71 MJ/m³.", "In meV per magnetic atom, the energy along a less that along c is made of +0.70 from spin–orbit coupling in second variation and −0.03 from the dipolar fields between the atoms (without a sample's shape). Half the change in each element's spin–orbit energy is Rb +0.00, Mn +0.75, F −0.05. That splits what two elements cause together equally between them, and would add up to the first part if second order were exact.", "Orbital moments are means over a site's atoms, projected on orthogonalised (Löwdin) atomic orbitals, in second variation, and positive where parallel to the atom's spin.", "The dipolar part is summed over the spin density of the run without spin–orbit coupling. It leaves out each atom's field on itself, taking an atom to be all the points that lie nearest to it. With touching spheres as the atoms, it would be −0.01 meV per magnetic atom, in place of −0.03.", "In its projected form, r²SCAN sees the spin density only along the direction that is being tested, so a tilt of the spins away from that direction has no exchange field.", "The finest k-mesh has 256 points, with a smearing of 0.05 eV. The directions are compared by their free energies at that smearing. The PAW data and the cutoff, of 627 eV, are the defaults of the DFT code."]}, "run_times": {"this_property": ["r²SCAN single point (16 atoms, 32 k-points, spin-polarised): 20 s on 4 vCPUs (Intel Xeon).", "NumPy and SciPy, dipolar sum over the spin density: 18 s on 4 vCPUs (Intel Xeon).", "r²SCAN single point with force-theorem magnetic anisotropy, continued from the converged state, 2 runs (16 atoms, 32 k-points, spin-polarised): 85 s and 3.1 min (256-point k-mesh for the non-self-consistent bands) on 4 vCPUs (Intel Xeon).", "Together these used 21 vCPU-minutes."]}}